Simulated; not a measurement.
{"formula": "Ni4GeSi", "space_group": "Pnma", "property": "plasma frequency and Fermi velocity", "method": {"name": "r²SCAN", "program": "The DFT code and BoltzTraP2 26.3.1", "known_error": "In our tests on 28 metals, its plasma frequencies missed the measured ones by 13% in the median and were mostly too high, most of all in the magnets Fe and FeSn, at 1.7 and 2.6 times the measured."}, "notes": ["BoltzTraP2 interpolated the bands from 360 irreducible k-points. The sums over the Fermi surface are at 300 K, without spin–orbit coupling. The plasma frequency is Drude's, unscreened. All electrons are taken to have one mean free path λ, which isn't calculated. Correlations that make electrons heavier are left out."], "structure": {"cell": {"a": 6.077, "b": 3.227, "c": 14.033}, "sites": [["Ni", "4c", 0.0062, 0.25, 0.0662], ["Ni", "4c", 0.0605, 0.25, 0.7921], ["Ni", "4c", 0.1352, 0.25, 0.5516], ["Ni", "4c", 0.119, 0.25, 0.3445], ["Ge", "4c", 0.2501, 0.25, 0.1887], ["Si", "4c", 0.2529, 0.25, 0.9413]], "relaxed_in": "r²SCAN", "starting_structure": "a calculated one from the Alexandria database"}, "values": {"plasma_frequency_eV": 2.87, "rms_fermi_velocity_1e5_m_per_s": 4.07, "resistivity_times_mean_free_path_1e-16_ohm_m2": 26.2, "lowest_plasma_frequency_eV": 2.65, "highest_plasma_frequency_eV": 3.05, "resistivity_times_mean_free_path_along_best_axis_1e-16_ohm_m2": 23.3, "resistivity_times_mean_free_path_along_worst_axis_1e-16_ohm_m2": 28.7}, "ground_state": {"method": "r²SCAN", "program": "dft", "energy_above_hull_meV_per_atom": 9, "magnetic_order": "none"}, "notes_on_the_results": {"notes": ["The plasma frequency is 3.05 eV along b, 2.90 along c and 2.65 along a, with a root mean square of 2.87. On their own k-mesh, these sums have 0.22 states per eV and atom at the Fermi level.", "The resistivity times λ is 23.3 × 10⁻¹⁶ Ω m² along b, 27.3 along c and 28.7 along a, with a harmonic mean of 26.2."]}, "run_times": {"this_property": ["r²SCAN single point with band energies, 5 runs (24 atoms, 160 k-points): from 24 s (bands at 64 k-points) to 1.7 min (bands at 320 k-points) on 16 vCPUs (Intel Xeon), summing to 5.7 min.", "BoltzTraP2, band interpolation and Boltzmann transport, 3 runs (24 atoms, 10 bands): from 3 s (144 irreducible k-points) to 4 s (64 irreducible k-points) on 4 vCPUs (AMD EPYC), summing to 10 s.", "Together these used 91 vCPU-minutes."]}}